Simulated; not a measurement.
{"formula": "MnI2", "space_group": "P-3m1", "property": "relaxed structure and ground state", "method": {"name": "r²SCAN", "program": "VASP 6.6.1", "in_general": "The crystal is relaxed with density functional theory in VASP, a plane-wave PAW code, using r²SCAN, a meta-GGA functional, with spin. DFT starts from a learned potential's guess (PET-MAD or PET-OMat) where that lies near the starting structure, and from the starting structure too where the guess goes far. A few collinear magnetic orders are tried wherever a moment survives, and the relaxation keeps the starting symmetry unless such an order lowers it. All this is at 0 K, for perfectly ordered crystals, without zero-point energy, spin–orbit coupling, a Hubbard U or long-range dispersion forces. VASP gives the energies, forces and stresses, and our own optimiser moves the atoms and the cell, with the stress corrected for the finite cutoff.", "caveats": ["Spin–orbit coupling, which is left out, may narrow this gap. In our tests on 207 iodides, pooled over methods from PBE and r²SCAN to hybrids and G₀W₀, it took 0.2 eV off the gap in the median, and up to 0.5."]}, "values": {"volume_Å3_per_atom": 35.56, "density_g_per_cm3": 4.81, "formation_energy_eV_per_atom": -0.831, "cohesive_energy_eV_per_atom": 2.74, "band_gap_eV": 2.55, "least_direct_gap_eV": 2.6, "magnetic_order": "antiferromagnetic", "net_spin_moment_μB_per_formula_unit": 0.0, "largest_atomic_spin_moment_μB": 4.55}, "structure": {"cell": {"a": 4.155, "c": 7.135}, "sites": [["Mn", "1a", 0, 0, 0], ["I", "2d", "1/3", "2/3", 0.232]], "relaxed_in": "r²SCAN", "starting_structure": "a calculated one from the Materials Project", "before_relaxation": {"space_group": "P-3m1", "cell": {"a": 4.169, "c": 7.146}, "sites": [["Mn", "1a", 0, 0, 0], ["I", "2d", "1/3", "2/3", 0.2309]]}}, "measured": ["Measured at an unlisted temperature: a = 4.160 Å and c = 6.820 Å (Wyckoff, Crystal Structures, volume 1, 1963; COD 9009110). The relaxed volume is 4.4% larger. Only the cell is compared, since that entry's coordinates are uncertain."], "notes_on_the_results": {"notes": ["Relaxed MnI₂: space group P-3m1, 3 atoms in the primitive cell, 35.56 Å³ per atom, 4.81 g/cm³", "Neighbours: Mn has 6 I at 2.91 Å [MnI₆ octahedron]. I has 3 Mn at 2.91 Å.", "The strongest bonds, judged by their lengths, form layers, and the shortest contact between those is I–I at 4.51 Å.", "Formation energy: −0.831 eV per atom, from antiferromagnetic δ-Mn (space group Im-3m, lower in r²SCAN than its usual form) and solid I₂ (space group Cmce).", "Magnetism: antiferromagnetic, with no net moment. Spins are opposed in 2/3 of the Mn–Mn pairs at 4.16 Å. The moments within atomic spheres, whose radii are about 0.4 of each atom's shortest bond and so grow with it, are Mn ±4.55 μB.", "This is the lowest state found from six collinear starts. On the structure relaxed from parallel spins, rougher runs with fewer k-points give the states these energies in meV per Mn, by the share of Mn–Mn pairs that are opposed: this order (2/3 at 4.16 Å, all at 7.14 Å and 1/3 at 7.21 Å), −3.0; 2/3 at 4.16 Å, none at 7.14 Å and 1/3 at 7.21 Å, −3.0; 2/3 at 4.16 Å, all at 7.14 Å and 2/3 at 7.21 Å, −1.5; none at 4.16 Å, all at 7.14 Å and none at 7.21 Å, −1.3; parallel, 0. With each relaxed and with the full k-points, this state lies 2.3 meV per Mn below parallel spins. The list leaves out further states, from −0.8 up.", "Band gap (r²SCAN): 2.55 eV, indirect. The least direct gap is 2.60 eV. That is in the zone of the magnetic cell, which is 4 times as large as the crystal's primitive cell and folds its bands. Spin–orbit coupling, which is left out, may narrow this gap. In our tests on 207 iodides, pooled over methods from PBE and r²SCAN to hybrids and G₀W₀, it took 0.2 eV off the gap in the median, and up to 0.5."]}, "run_times": {"this_calculation": ["VASP, r²SCAN single point, 9 runs (spin-polarised, light settings): from 43 s (3 atoms, 72 k-points) to 6.8 min (12 atoms, 36 k-points) on 4 vCPUs, summing to 17 min.", "VASP, r²SCAN single point (12 atoms, 48 k-points, spin-polarised, light settings): 2.9 min on 16 vCPUs (AMD EPYC).", "The learned potential PET-OMat, finite-difference Hessian to precondition DFT's relaxation, 5 runs: from 8 s (3 atoms) to 10 s (12 atoms) on 4 vCPUs (Intel Xeon), summing to 45 s.", "VASP, r²SCAN relaxation (3 atoms, 75 k-points, spin-polarised, 4 steps): 4.8 min on 4 vCPUs (Intel Xeon).", "VASP, r²SCAN relaxation, 3 runs (spin-polarised, 3 steps): from 3.8 min (3 atoms, 288 k-points) to 9.2 min (6 atoms, 144 k-points) on 16 vCPUs (AMD EPYC), summing to 18 min.", "VASP, r²SCAN relaxation (12 atoms, 72 k-points, spin-polarised, 3 steps): 16 min on 32 vCPUs (AMD EPYC).", "VASP, r²SCAN single point with band energies (12 atoms, 72 k-points, bands at 137 k-points, spin-polarised): 23 min on 16 vCPUs (AMD EPYC).", "Together these used 22 vCPU-hours."]}}